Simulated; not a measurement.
{"step": "H in the O vacancy + H on a nearby anion → the vacancy + H₂, in a cell of charge +2", "site": "a vacancy of O", "place": "1.1 Å into the amorphous HfO₂ from interface 1, amorphous InGaZnO₄ under amorphous HfO₂", "stack": "amorphous HfO₂ on amorphous InGaZnO₄", "series": ["the reactions of one O vacancy (at O210, a vacancy of O) in a stack of amorphous HfO₂ on amorphous InGaZnO₄, by the reagent", "the step H in the O vacancy + H on a nearby anion → the vacancy + H₂, in a cell of charge +2, at the O vacancy of amorphous HfO₂ in a stack of amorphous HfO₂ on amorphous InGaZnO₄, by its depth at interface 1, amorphous InGaZnO₄ under amorphous HfO₂", "H in the O vacancy + H on a nearby anion → the vacancy + H₂, in a cell of charge +2, at the vacancy that O210 leaves in a stack of amorphous HfO₂ on amorphous InGa₃Zn₂O₈, and in stacks made from the same glass, by the channel's share of In among In and Ga"], "model": "The clean cell has 260 atoms and is 11.0 × 11.0 Å in the plane. It repeats 14 Å of amorphous InGaZnO₄ and 12 Å of amorphous HfO₂, with no vacuum. The periodic stack has 14 Å of amorphous InGaZnO₄ and 12 Å of amorphous HfO₂, with two abrupt interfaces and no hydrogen. Both glasses were melted and quenched together, with walls to keep their cations from mixing, on the learned potential NEP89, and then annealed on the learned potential PET-MAD, while a restraint kept the layers from polarising along the normal. This one was chosen from 8 that r²SCAN relaxed, by their energies, gaps, built-in fields and odd coordinations. r²SCAN aged it by keeping whichever of 280 local disturbances lowered it, and relaxed its atoms and its period at a fixed area. It is one model of many possible local structures.", "method": "Plane-wave PAW DFT in our DFT code, with waves that fade out about a cutoff of 510 eV and end at 561, the one k-point (¼, ¼, ¼) and 0.01 eV of Gaussian smearing. A model of springs sketched routes for this step, with its possible partners and the sides from which they meet. A learned potential followed those, and proposed 4 routes. The meta-GGA r²SCAN took a single point at each one's top, and relaxed the ends of the lowest 1, with all atoms free in a fixed lattice. It ran a climbing-image nudged elastic band of five inner images on 1 of them. That path dipped under an end, so it was run again from the dip. The screened hybrid HSE06 then relaxed that route's ends and band again. The values in the double range-separated hybrid HISS are single points on HSE06's structures. A charge's periodic images are removed by this study's own solution of Komsa and Pasquarello's model for layered dielectrics. A band edge is the bulk's in the same functional, lined up by the potential in its layer. Every functional's start, top and end were solved with a search for lower electronic states. This is one step at one site of one model, and another mechanism can be lower. The energies have no vibrations, tunnelling or temperature.", "known_errors": "Against 10 measured activation energies of H₂'s reaction with dangling bonds and of the H's loss, with zero-point terms, HSE06 was 0.35 eV off on average (16% of their size). That missed our marks, but beat predicting no change between like cases. The others' mean misses were: HISS 0.36 eV (17%), r²SCAN 0.39 eV (18%). At the Si and Ge of a channel, its barriers counted from H₂ in the gas were on average 0.33 eV too low (21%), and its energies to free an H atom 0.48 eV too high (18%). Some of the measured barriers count from H₂ dissolved in the oxide, which could move that first error by 0.1 eV (6%) either way. Those are all in Si, SiGe, SiC or SiO₂, and no other material's, passivant's or step's energy was checked. In 162 cases drawn at random, a wider search from another seed found a top over 0.1 eV lower in r²SCAN for 11, by up to 1.05 eV (65% of its barrier). In 124 cases, VASP's r²SCAN barrier on the same structures differed by 0.01 eV on average (0.9%).", "notes": ["In HSE06 the end's H₂ is stretched, so it is bound to the site and not free."], "conventions": "The reaction energy is the end's less the start's. Each is this route's own local minimum, with the reactants or the products side by side, and their lowest form can lie well under it. Atoms keep their numbers in the clean stack, but for added ones and the site's own H, which follow those, and z runs across the layers. Each near atom is given in one periodic image, so a bond may cross the cell's edge. An IAO charge is an atom's charge in our DFT code's intrinsic atomic orbitals. This thin cell's gap is wider than the bulk's, so it can hold a carrier on atoms that it would leave in a thick layer.", "bonds_in_HSE06": {"broken": ["O89–H262", "Hf161–H261"], "formed": ["H261–H262"]}, "barrier_eV": {"HSE06": 0.7, "HISS": 0.76, "r²SCAN": 0.58}, "reverse_barrier_eV": {"HSE06": 0.06, "HISS": 0.08, "r²SCAN": 0.07}, "reaction_energy_eV": {"HSE06": 0.64, "HISS": 0.68, "r²SCAN": 0.51}, "agreement_of_the_functionals": {"spread_of_the_barrier": "0.18 eV, or 26% of HSE06's barrier", "all_give_the_reaction_energy_one_sign": true}, "paths": {"HSE06": {"distance_along_it_angstrom": [0.0, 0.53, 1.02, 1.45, 1.94, 2.4, 3.01], "uncorrected_energy_eV": [0.0, 0.08, 0.14, 0.17, 0.29, 0.7, 0.64], "lengths_angstrom": {"O89–H262": [1.02, 0.98, 0.97, 0.97, 1.0, 1.4, 1.89], "Hf161–H261": [2.18, 2.2, 2.27, 2.5, 2.97, 3.23, 3.1], "Hf173–H261": [3.24, 3.18, 3.14, 3.03, 3.05, 3.08, 3.35], "Hf174–H261": [2.08, 2.1, 2.09, 2.06, 2.03, 2.16, 2.3], "H261–H262": [2.94, 2.54, 2.19, 1.86, 1.43, 0.89, 0.78]}}, "r²SCAN": {"distance_along_it_angstrom": [0.0, 0.49, 0.92, 1.42, 1.96, 2.38, 3.07], "uncorrected_energy_eV": [0.0, 0.06, 0.13, 0.15, 0.28, 0.58, 0.51], "lengths_angstrom": {"O89–H262": [1.03, 0.99, 0.97, 0.98, 1.01, 1.39, 1.93], "Hf161–H261": [2.17, 2.2, 2.24, 2.47, 2.98, 3.21, 3.07], "Hf173–H261": [3.25, 3.19, 3.16, 3.04, 3.03, 3.05, 3.35], "Hf174–H261": [2.08, 2.08, 2.08, 2.06, 2.03, 2.16, 2.31], "H261–H262": [2.95, 2.59, 2.27, 1.89, 1.4, 0.9, 0.77]}}}, "hydrogen's_vibrations_in_r²SCAN": {"moving_atoms_with_all_others_held": ["H261", "H262"], "harmonic_modes_per_cm": {"start": [651, 912, 1032, 1146, 1277, 2372], "top": ["280i", 387, 893, 1186, 1349, 2136], "end": [281, 353, 659, 682, 941, 3848]}, "zero_point_energy_to_add_eV": {"barrier": {"H": -0.089, "D": -0.063}, "reverse_barrier": {"H": -0.05, "D": -0.036}, "reaction_energy": {"H": -0.039, "D": -0.027}}}, "rates": {"about": "Estimates as (kT/h) exp(−barrier/kT), with any zero-point term above, and with no entropy or tunnelling. They are for atoms that already lie as at that end, so the supply of a reactant isn't in them. A barrier under 0.15 eV has none, nor has a path with no top between its ends, or an end that is held or that lies over a dip. The isotope ratio is from the harmonic partition functions of the modes above. An error of 0.1 eV is a factor of 18 at 125 °C, and of 6 at 400 °C.", "forward at 125 °C": {"log10_per_second": {"HSE06": 5.2, "HISS": 4.4, "r²SCAN": 6.7}, "spread_in_decades": 2.3, "rate_over_that_with_D_for_every_moving_H": 2.1}, "forward at 400 °C": {"log10_per_second": {"HSE06": 8.6, "HISS": 8.1, "r²SCAN": 9.5}, "spread_in_decades": 1.4, "rate_over_that_with_D_for_every_moving_H": 1.7}}, "electrons_in_HSE06": {"gap of amorphous InGaZnO₄, eV": 2.62, "start": {"iao_charges": {"H261": -0.36, "H262": 0.36, "Hf174": 1.5, "Hf173": 1.51, "Hf161": 1.57, "O89": -0.75}}, "top": {"iao_charges": {"H261": -0.21, "H262": 0.2, "Hf174": 1.5, "Hf173": 1.53, "Hf161": 1.61, "O89": -0.75}}, "end": {"iao_charges": {"H261": -0.06, "H262": 0.11, "Hf174": 1.5, "Hf173": 1.54, "Hf161": 1.6, "O89": -0.74}}}, "ends_in_HSE06": {"start": [{"atom": "H261", "bonds_angstrom": {"Hf174": 2.08, "Hf161": 2.178}, "bond_angles_degrees": [108.5]}, {"atom": "H262", "bonds_angstrom": {"O89": 1.024}}, {"atom": "Hf174", "bonds_angstrom": {"O201": 1.935, "O117": 2.03, "H261": 2.08, "O130": 2.086, "O137": 2.174, "O257": 2.401}}, {"atom": "Hf173", "bonds_angstrom": {"O64": 1.972, "O136": 2.055, "O139": 2.074, "O229": 2.088, "O243": 2.128, "O214": 2.308}}, {"atom": "Hf161", "bonds_angstrom": {"O72": 1.996, "O137": 2.015, "O229": 2.097, "O114": 2.103, "H261": 2.178, "O213": 2.315}}, {"atom": "O89", "bonds_angstrom": {"H262": 1.024, "Hf172": 2.059, "Hf147": 2.067}, "bond_angles_degrees": [95.2, 113.7, 138.8]}], "end": [{"atom": "H261", "bonds_angstrom": {"H262": 0.777, "Hf174": 2.303}, "bond_angles_degrees": [89.2]}, {"atom": "H262", "bonds_angstrom": {"H261": 0.777}}, {"atom": "Hf174", "bonds_angstrom": {"O201": 1.932, "O117": 1.961, "O130": 2.054, "O137": 2.095, "H261": 2.303, "O257": 2.389}}, {"atom": "Hf173", "bonds_angstrom": {"O64": 1.989, "O136": 2.007, "O243": 2.106, "O139": 2.129, "O229": 2.148, "O214": 2.251}}, {"atom": "Hf161", "bonds_angstrom": {"O72": 1.939, "O229": 2.023, "O137": 2.055, "O114": 2.13, "O213": 2.185}}, {"atom": "O89", "bonds_angstrom": {"Hf172": 1.953, "Hf147": 1.956}, "bond_angles_degrees": [139.3]}]}, "near_atoms_in_HSE06_angstrom": {"start": {"H262": [-0.95, -1.06, 0.66], "H261": [1.58, -0.41, -0.69], "O89": [-1.37, -0.12, 0.68], "Hf174": [1.95, 1.43, 0.21], "O201": [1.04, 1.14, 1.89], "O63": [-1.42, -1.4, -2.01], "Hf147": [-2.77, -0.53, -0.79], "O136": [-0.56, -2.51, 0.56], "Hf172": [-1.28, 0.8, 2.52], "O130": [0.57, 2.84, -0.48], "Hf173": [0.99, -2.28, 1.89], "O243": [0.09, -0.75, 3.07], "O78": [-0.43, 1.5, -3.03], "Zn55": [-0.54, -3.05, -1.3], "O137": [3.7, 0.15, 0.33], "O229": [2.27, -2.85, 0.34], "O91": [-2.99, 1.29, -1.5], "Ga11": [0.72, 2.67, -2.31], "O257": [2.45, 1.99, -2.08], "O109": [-3.3, -2.38, 0.23], "Hf161": [3.45, -1.52, -0.77], "O139": [2.55, -1.32, 2.86], "O97": [-3.2, 1.48, 2.24], "O214": [-0.83, -3.24, 2.93], "O117": [3.44, 2.71, 0.7], "Hf171": [-2.14, -3.82, 1.42], "O114": [4.16, -0.35, -2.37], "O64": [1.66, -3.94, 2.71], "Zn60": [-4.67, -2.83, -1.33], "O72": [4.92, -2.51, 0.15], "O213": [4.38, -3.01, -2.28]}, "top, those over 0.1 Å from the start": {"H262": [0.0, 0.0, 0.0], "H261": [0.78, -0.15, -0.4], "O89": [-1.26, 0.14, 0.61], "Hf174": [1.92, 1.56, 0.27], "O201": [1.05, 1.26, 1.97], "Hf147": [-2.65, -0.52, -0.67], "O136": [-0.52, -2.7, 0.54], "O137": [3.47, 0.12, 0.2], "O229": [2.26, -2.76, 0.28], "Hf161": [3.6, -1.67, -0.79], "Zn60": [-4.53, -2.84, -1.32], "O72": [5.02, -2.61, 0.15]}, "end, those over 0.1 Å from the start": {"H262": [0.27, -0.04, -0.34], "H261": [0.9, -0.17, -0.77], "O89": [-1.33, 0.11, 0.65], "Hf174": [1.95, 1.6, 0.27], "O201": [1.06, 1.23, 1.94], "Hf147": [-2.64, -0.52, -0.66], "O136": [-0.52, -2.7, 0.54], "Hf173": [0.9, -2.23, 1.87], "O137": [3.44, 0.13, 0.18], "O229": [2.25, -2.73, 0.28], "Hf161": [3.61, -1.68, -0.78], "Zn60": [-4.52, -2.85, -1.31], "O72": [5.02, -2.62, 0.16]}}, "run_times": ["r²SCAN relaxation in our DFT code (260 atoms): 120 s on 16 vCPUs (AMD EPYC).", "r²SCAN single point with a search for lower states in our DFT code, 4 runs (260 to 261 atoms): 162 to 741 s each on 32 vCPUs (AMD EPYC, Intel Xeon).", "sketches of the reaction's routes from a model of springs: 5 s on 2 vCPUs (AMD EPYC).", "searches for saddles and their ends with a learned potential, and not DFT (261 atoms): 111 s on one shared H100.", "r²SCAN single point in our DFT code, 4 runs (261 atoms): 93 to 128 s each on 16 vCPUs (AMD EPYC, Intel Xeon).", "r²SCAN relaxation of a reaction's end in our DFT code, 4 runs (261 atoms): 232 to 545 s each on 16 vCPUs (AMD EPYC, Intel Xeon).", "r²SCAN elastic band in our DFT code, 2 runs (261 atoms): 836 to 974 s each on 32 vCPUs (AMD EPYC).", "HSE06 relaxation in our DFT code (260 atoms): 395 s on 32 vCPUs (AMD EPYC).", "HSE06 single point with a search for lower states in our DFT code (260 atoms): 70 s on one H100.", "HSE06 relaxation of a reaction's end in our DFT code, 2 runs (261 atoms): 22 to 33 s each on one H200.", "HSE06 elastic band in our DFT code (261 atoms): 141 s on one H200.", "HSE06 single point with a search for lower states in our DFT code, 3 runs (261 atoms): 58 to 67 s each on one H200.", "HISS single point with a search for lower states in our DFT code, 4 runs (260 to 261 atoms): 79 to 100 s each on one H200.", "r²SCAN displacements of hydrogen in our DFT code, 3 runs (261 atoms): 705 to 1,120 s each on 16 vCPUs (Intel Xeon)."]}